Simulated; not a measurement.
{"material": "amorphous Sn₀.₈Si₀.₂O₂ on GaN", "family": "amorphous insulators on GaN and silicon carbide", "design": {"channel": "GaN", "host": "Sn", "guest": "Si", "share": 0.2, "nitrogen": 0}, "what": "one periodic stack of amorphous Sn₀.₈Si₀.₂O₂ and GaN(0001), with two interfaces", "formula": "Ga120Sn32H18N120O89Si8", "method": "Quenched from the melt with the learned potential PET-MAD, and partly relaxed in r²SCAN with the channel's inner planes held. The barriers use this stack's line-up, HSE06 edges for the channel, and dielectric-dependent PBE0 edges for the vibrating glass. The channel is two mirrored halves, whose backs are capped with hydrogen and face each other across a gap.", "check_against_measurements": {"summary": "Barriers for holes were compared with 18 photoemission values from three groups, mostly of simple oxides on GaN. A change of insulator within one group's values was 0.63 eV off, against 1.03 eV for predicting no change, but among the metal oxides alone it was hardly better than predicting no change. Barriers for electrons failed the same check (1.6 eV off, no better than no change), and oxynitrides, the interface's own dipole and the other properties are unchecked.", "properties": {"barrier for holes": {"bar": "missed, with an error in a change of 0.63 eV, where 0.5 was allowed and predicting no change gives 1.03", "least_change_taken_as_resolved": "0.65 eV"}}, "failed": {"barrier for electrons": "an error in a change of 1.63 eV, against a bar of 0.50 and 1.60 for predicting no change"}}, "known_limit": "Against 12 measured cases on GaN and SiC, ten of this method's conduction edges were within about 0.8 eV, as often high as low. MgO's was about 3 eV too low, and that of an oxide of Al and Ti 1.5 eV too high. So a change in the barrier for electrons between insulators was no better than predicting none.", "caveats": ["By our own rule, a cell is partly crystallised if its cations' strongest Bragg peak is over half a perfect crystal's. Glassy ones have 0.15 to 0.4 of it, and some lie between.", "The hybrid's gaps of these glasses can miss those of real films by about 2 eV either way. Silica's is 9.9 eV against a measured 8.9 (Afanas'ev and Stesmans, 2000), and MgO's barriers on GaN are 2.3 eV for holes and 0.1 for electrons, against a measured 1.2 and 2.8 (Supardan and colleagues, 2019)."], "quench_ps": 13.8, "partly_crystallised": false, "strongest_bragg_peak_of_the_cations": 0.191, "barriers_ev": {"electrons": -0.371, "holes": 1.285}, "r2scan_gap_at_one_k_point_ev": 1.782, "largest_force_left_ev_angstrom": 0.1, "structure_from_learned_potential": {"lattice_angstrom": [[9.567, 5.524, 0.0], [-9.567, 5.524, 0.0], [0.0, 0.0, 47.087]], "sites_fractional": [["Ga", 0.998, 0.499, 0.5975], ["Ga", 0.1675, 0.8351, 0.5963], ["Ga", 0.9983, 0.9998, 0.5974], ["Ga", 0.1638, 0.3326, 0.5894], ["Ga", 0.3327, 0.6713, 0.5972], ["Ga", 0.3292, 0.1659, 0.5964], ["Ga", 0.5027, 0.5019, 0.5981], ["Ga", 0.6663, 0.8334, 0.5963], ["Ga", 0.5016, 0.0007, 0.5946], ["Ga", 0.6617, 0.333, 0.5944], ["Ga", 0.8312, 0.6674, 0.5977], ["Ga", 0.8289, 0.1643, 0.5971], ["N", 0.1639, 0.6654, 0.5828], ["N", 0.3342, 0.0034, 0.5821], ["N", 0.1646, 0.1662, 0.5816], ["N", 0.3335, 0.5025, 0.5843], ["N", 0.4999, 0.8324, 0.5816], ["N", 0.494, 0.3339, 0.5822], ["N", 0.6649, 0.6657, 0.5825], ["N", 0.8326, 1.0, 0.5827], ["N", 0.6657, 0.1677, 0.5815], ["N", 0.8323, 0.5001, 0.5831], ["N", 0.0002, 0.8337, 0.5833], ["N", 0.9963, 0.3312, 0.5822], ["Ga", 0.1662, 0.6665, 0.5414], ["Ga", 0.3336, 0.0005, 0.5409], ["Ga", 0.1663, 0.1647, 0.5401], ["Ga", 0.3357, 0.5024, 0.541], ["Ga", 0.5006, 0.8333, 0.5408], ["Ga", 0.4989, 0.3334, 0.541], ["Ga", 0.6669, 0.6667, 0.5413], ["Ga", 0.8332, 0.9999, 0.5414], ["Ga", 0.6666, 0.1666, 0.5406], ["Ga", 0.8336, 0.5007, 0.5414], ["Ga", 0.9999, 0.8331, 0.5416], ["Ga", 0.9974, 0.3329, 0.5404], ["N", 0.0, 0.5, 0.5271], ["N", 0.1667, 0.8333, 0.5271], ["N", 0.0, 0.0, 0.5271], ["N", 0.1667, 0.3333, 0.5271], ["N", 0.3333, 0.6667, 0.5271], ["N", 0.3333, 0.1667, 0.5271], ["N", 0.5, 0.5, 0.5271], ["N", 0.6667, 0.8333, 0.5271], ["N", 0.5, 0.0, 0.5271], ["N", 0.6667, 0.3333, 0.5271], ["N", 0.8333, 0.6667, 0.5271], ["N", 0.8333, 0.1667, 0.5271], ["Ga", 0.0, 0.5, 0.4856], ["Ga", 0.1667, 0.8333, 0.4856], ["Ga", 0.0, 0.0, 0.4856], ["Ga", 0.1667, 0.3333, 0.4856], ["Ga", 0.3333, 0.6667, 0.4856], ["Ga", 0.3333, 0.1667, 0.4856], ["Ga", 0.5, 0.5, 0.4856], ["Ga", 0.6667, 0.8333, 0.4856], ["Ga", 0.5, 0.0, 0.4856], ["Ga", 0.6667, 0.3333, 0.4856], ["Ga", 0.8333, 0.6667, 0.4856], ["Ga", 0.8333, 0.1667, 0.4856], ["N", 0.1667, 0.6667, 0.472], ["N", 0.3333, 1.0, 0.472], ["N", 0.1667, 0.1667, 0.472], ["N", 0.3333, 0.5, 0.472], ["N", 0.5, 0.8333, 0.472], ["N", 0.5, 0.3333, 0.472], ["N", 0.6667, 0.6667, 0.472], ["N", 0.8333, 1.0, 0.472], ["N", 0.6667, 0.1667, 0.472], ["N", 0.8333, 0.5, 0.472], ["N", 0.0, 0.8333, 0.472], ["N", 1.0, 0.3333, 0.472], ["Ga", 0.1667, 0.6667, 0.4304], ["Ga", 0.3333, 1.0, 0.4304], ["Ga", 0.1667, 0.1667, 0.4304], ["Ga", 0.3333, 0.5, 0.4304], ["Ga", 0.5, 0.8333, 0.4304], ["Ga", 0.5, 0.3333, 0.4304], ["Ga", 0.6667, 0.6667, 0.4304], ["Ga", 0.8333, 1.0, 0.4304], ["Ga", 0.6667, 0.1667, 0.4304], ["Ga", 0.8333, 0.5, 0.4304], ["Ga", 0.0, 0.8333, 0.4304], ["Ga", 1.0, 0.3333, 0.4304], ["N", 0.0, 0.5, 0.4168], ["N", 0.1667, 0.8333, 0.4168], ["N", 0.0, 0.0, 0.4168], ["N", 0.1667, 0.3333, 0.4168], ["N", 0.3333, 0.6667, 0.4168], ["N", 0.3333, 0.1667, 0.4168], ["N", 0.5, 0.5, 0.4168], ["N", 0.6667, 0.8333, 0.4168], ["N", 0.5, 0.0, 0.4168], ["N", 0.6667, 0.3333, 0.4168], ["N", 0.8333, 0.6667, 0.4168], ["N", 0.8333, 0.1667, 0.4168], ["Ga", 0.0, 0.5, 0.3752], ["Ga", 0.1667, 0.8333, 0.3752], ["Ga", 0.0, 0.0, 0.3752], ["Ga", 0.1667, 0.3333, 0.3752], ["Ga", 0.3333, 0.6667, 0.3752], ["Ga", 0.3333, 0.1667, 0.3752], ["Ga", 0.5, 0.5, 0.3752], ["Ga", 0.6667, 0.8333, 0.3752], ["Ga", 0.5, 0.0, 0.3752], ["Ga", 0.6667, 0.3333, 0.3752], ["Ga", 0.8333, 0.6667, 0.3752], ["Ga", 0.8333, 0.1667, 0.3752], ["N", 0.1667, 0.6667, 0.3616], ["N", 0.3333, 1.0, 0.3616], ["N", 0.1667, 0.1667, 0.3616], ["N", 0.3333, 0.5, 0.3616], ["N", 0.5, 0.8333, 0.3616], ["N", 0.5, 0.3333, 0.3616], ["N", 0.6667, 0.6667, 0.3616], ["N", 0.8333, 1.0, 0.3616], ["N", 0.6667, 0.1667, 0.3616], ["N", 0.8333, 0.5, 0.3616], ["N", 0.0, 0.8333, 0.3616], ["N", 1.0, 0.3333, 0.3616], ["H", 0.3333, 1.0, 0.34], ["H", 0.1667, 0.1667, 0.34], ["H", 0.3333, 0.5, 0.34], ["H", 0.5, 0.8333, 0.34], ["H", 0.6667, 0.6667, 0.34], ["H", 0.6667, 0.1667, 0.34], ["H", 0.8333, 0.5, 0.34], ["H", 0.0, 0.8333, 0.34], ["H", 1.0, 0.3333, 0.34], ["Ga", 0.0005, 0.4928, 0.9969], ["Ga", 0.174, 0.8316, 0.0004], ["Ga", 0.0137, 0.0021, 0.9995], ["Ga", 0.17, 0.3354, 0.9996], ["Ga", 0.3376, 0.6674, 0.9991], ["Ga", 0.3391, 0.1672, 0.0014], ["Ga", 0.5021, 0.5005, 0.0017], ["Ga", 0.6691, 0.8323, 0.0013], ["Ga", 0.4985, 0.9955, 0.9972], ["Ga", 0.6674, 0.3357, 0.9983], ["Ga", 0.8393, 0.671, 0.9997], ["Ga", 0.8379, 0.1613, 0.9995], ["N", 0.1666, 0.6608, 0.0124], ["N", 0.3388, 0.9993, 0.0145], ["N", 0.1737, 0.1721, 0.0139], ["N", 0.3349, 0.5016, 0.0138], ["N", 0.5005, 0.8344, 0.0137], ["N", 0.5035, 0.3342, 0.0144], ["N", 0.6708, 0.6661, 0.0142], ["N", 0.8418, 0.9973, 0.0134], ["N", 0.6684, 0.1652, 0.0107], ["N", 0.8358, 0.5001, 0.0118], ["N", 0.0068, 0.8326, 0.0138], ["N", 0.0007, 0.3292, 0.0135], ["Ga", 0.1662, 0.6653, 0.0542], ["Ga", 0.3345, 0.9996, 0.0552], ["Ga", 0.1675, 0.1677, 0.055], ["Ga", 0.3331, 0.5003, 0.0551], ["Ga", 0.4993, 0.8338, 0.0548], ["Ga", 0.5006, 0.3333, 0.0553], ["Ga", 0.6676, 0.6667, 0.0553], ["Ga", 0.835, 0.9999, 0.0548], ["Ga", 0.6663, 0.1661, 0.0537], ["Ga", 0.834, 0.4999, 0.0539], ["Ga", 0.0009, 0.8333, 0.0549], ["Ga", 0.0002, 0.3332, 0.0546], ["N", 0.0, 0.5, 0.0687], ["N", 0.1667, 0.8333, 0.0687], ["N", 0.0, 0.0, 0.0687], ["N", 0.1667, 0.3333, 0.0687], ["N", 0.3333, 0.6667, 0.0687], ["N", 0.3333, 0.1667, 0.0687], ["N", 0.5, 0.5, 0.0687], ["N", 0.6667, 0.8333, 0.0687], ["N", 0.5, 0.0, 0.0687], ["N", 0.6667, 0.3333, 0.0687], ["N", 0.8333, 0.6667, 0.0687], ["N", 0.8333, 0.1667, 0.0687], ["Ga", 0.0, 0.5, 0.1103], ["Ga", 0.1667, 0.8333, 0.1103], ["Ga", 0.0, 0.0, 0.1103], ["Ga", 0.1667, 0.3333, 0.1103], ["Ga", 0.3333, 0.6667, 0.1103], ["Ga", 0.3333, 0.1667, 0.1103], ["Ga", 0.5, 0.5, 0.1103], ["Ga", 0.6667, 0.8333, 0.1103], ["Ga", 0.5, 0.0, 0.1103], ["Ga", 0.6667, 0.3333, 0.1103], ["Ga", 0.8333, 0.6667, 0.1103], ["Ga", 0.8333, 0.1667, 0.1103], ["N", 0.1667, 0.6667, 0.1239], ["N", 0.3333, 1.0, 0.1239], ["N", 0.1667, 0.1667, 0.1239], ["N", 0.3333, 0.5, 0.1239], ["N", 0.5, 0.8333, 0.1239], ["N", 0.5, 0.3333, 0.1239], ["N", 0.6667, 0.6667, 0.1239], ["N", 0.8333, 1.0, 0.1239], ["N", 0.6667, 0.1667, 0.1239], ["N", 0.8333, 0.5, 0.1239], ["N", 0.0, 0.8333, 0.1239], ["N", 1.0, 0.3333, 0.1239], ["Ga", 0.1667, 0.6667, 0.1655], ["Ga", 0.3333, 1.0, 0.1655], ["Ga", 0.1667, 0.1667, 0.1655], ["Ga", 0.3333, 0.5, 0.1655], ["Ga", 0.5, 0.8333, 0.1655], ["Ga", 0.5, 0.3333, 0.1655], ["Ga", 0.6667, 0.6667, 0.1655], ["Ga", 0.8333, 1.0, 0.1655], ["Ga", 0.6667, 0.1667, 0.1655], ["Ga", 0.8333, 0.5, 0.1655], ["Ga", 0.0, 0.8333, 0.1655], ["Ga", 1.0, 0.3333, 0.1655], ["N", 0.0, 0.5, 0.1791], ["N", 0.1667, 0.8333, 0.1791], ["N", 0.0, 0.0, 0.1791], ["N", 0.1667, 0.3333, 0.1791], ["N", 0.3333, 0.6667, 0.1791], ["N", 0.3333, 0.1667, 0.1791], ["N", 0.5, 0.5, 0.1791], ["N", 0.6667, 0.8333, 0.1791], ["N", 0.5, 0.0, 0.1791], ["N", 0.6667, 0.3333, 0.1791], ["N", 0.8333, 0.6667, 0.1791], ["N", 0.8333, 0.1667, 0.1791], ["Ga", 0.0, 0.5, 0.2206], ["Ga", 0.1667, 0.8333, 0.2206], ["Ga", 0.0, 0.0, 0.2206], ["Ga", 0.1667, 0.3333, 0.2206], ["Ga", 0.3333, 0.6667, 0.2206], ["Ga", 0.3333, 0.1667, 0.2206], ["Ga", 0.5, 0.5, 0.2206], ["Ga", 0.6667, 0.8333, 0.2206], ["Ga", 0.5, 0.0, 0.2206], ["Ga", 0.6667, 0.3333, 0.2206], ["Ga", 0.8333, 0.6667, 0.2206], ["Ga", 0.8333, 0.1667, 0.2206], ["N", 0.1667, 0.6667, 0.2342], ["N", 0.3333, 1.0, 0.2342], ["N", 0.1667, 0.1667, 0.2342], ["N", 0.3333, 0.5, 0.2342], ["N", 0.5, 0.8333, 0.2342], ["N", 0.5, 0.3333, 0.2342], ["N", 0.6667, 0.6667, 0.2342], ["N", 0.8333, 1.0, 0.2342], ["N", 0.6667, 0.1667, 0.2342], ["N", 0.8333, 0.5, 0.2342], ["N", 0.0, 0.8333, 0.2342], ["N", 1.0, 0.3333, 0.2342], ["H", 0.3333, 1.0, 0.2559], ["H", 0.1667, 0.1667, 0.2559], ["H", 0.3333, 0.5, 0.2559], ["H", 0.5, 0.8333, 0.2559], ["H", 0.6667, 0.6667, 0.2559], ["H", 0.6667, 0.1667, 0.2559], ["H", 0.8333, 0.5, 0.2559], ["H", 0.0, 0.8333, 0.2559], ["H", 1.0, 0.3333, 0.2559], ["Sn", 0.6989, 0.6525, 0.6642], ["O", 0.0794, 0.4373, 0.6874], ["Sn", 0.7467, 0.9539, 0.9343], ["O", 0.7131, 0.5491, 0.7532], ["O", 0.6791, 0.1416, 0.7786], ["O", 0.036, 0.2688, 0.7954], ["O", 0.5322, 0.3111, 0.8454], ["O", 0.988, 0.8233, 0.8691], ["O", 0.0639, 0.8564, 0.9232], ["O", 0.5749, 0.0859, 0.9042], ["O", 0.6308, 0.3403, 0.9594], ["O", 0.2145, 0.8627, 0.6342], ["Si", 0.7312, 0.1469, 0.89], ["O", 0.0152, 0.5501, 0.8887], ["O", 0.7782, 0.0568, 0.7382], ["Sn", 0.6115, 0.4922, 0.9326], ["Sn", 0.7419, 0.4648, 0.7155], ["Si", 0.5869, 0.8467, 0.8722], ["O", 0.1687, 0.4624, 0.8474], ["Sn", 0.9787, 0.3085, 0.9352], ["O", 0.4953, 0.9751, 0.6341], ["O", 0.8286, 0.8496, 0.9182], ["O", 0.5181, 0.0696, 0.8248], ["O", 0.3865, 0.4999, 0.7819], ["O", 0.8433, 0.1066, 0.9062], ["Si", 0.1946, 0.986, 0.9476], ["O", 0.6192, 0.3028, 0.6325], ["Sn", 0.2155, 0.4393, 0.804], ["O", 0.3252, 0.9998, 0.7355], ["O", 0.4973, 0.9924, 0.9557], ["O", 0.7663, 0.0135, 0.8086], ["O", 0.982, 0.0585, 0.6927], ["Sn", 0.3215, 0.4939, 0.9342], ["Sn", 0.4685, 0.3147, 0.6591], ["O", 0.8566, 0.1368, 0.9605], ["O", 0.6656, 0.7688, 0.7636], ["Sn", 0.644, 0.934, 0.7707], ["O", 0.1877, 0.7003, 0.7254], ["O", 0.2978, 0.0526, 0.9181], ["O", 0.0024, 0.2895, 0.7397], ["Sn", 0.8074, 0.2539, 0.7481], ["O", 0.648, 0.2464, 0.7255], ["O", 0.7977, 0.1489, 0.6349], ["O", 0.1713, 0.9435, 0.6874], ["Sn", 0.9759, 0.0703, 0.8082], ["O", 0.1336, 0.3397, 0.9062], ["O", 0.6785, 0.0139, 0.8651], ["Sn", 0.819, 0.7427, 0.8477], ["O", 0.8416, 0.6678, 0.7002], ["O", 0.6668, 0.7637, 0.8628], ["O", 0.9056, 0.4591, 0.7362], ["Sn", 0.3754, 0.814, 0.9287], ["O", 0.2794, 0.4415, 0.7227], ["Si", 0.6692, 0.4207, 0.8285], ["O", 0.8131, 0.2997, 0.9143], ["O", 0.7779, 0.2646, 0.8636], ["Sn", 0.2569, 0.0619, 0.7683], ["O", 0.6589, 0.0527, 0.687], ["Sn", 0.2009, 0.6352, 0.871], ["Sn", 0.9798, 0.1008, 0.7322], ["Sn", 0.055, 0.7661, 0.7069], ["O", 0.9811, 0.4584, 0.959], ["O", 0.824, 0.393, 0.678], ["O", 0.4845, 0.4982, 0.9629], ["O", 0.2867, 0.9887, 0.8467], ["Sn", 0.7183, 0.1631, 0.8232], ["O", 0.0187, 0.8122, 0.747], ["O", 0.1677, 0.3534, 0.9599], ["Sn", 0.8137, 0.4475, 0.8887], ["O", 0.1616, 0.0721, 0.8044], ["O", 0.0733, 0.0083, 0.9627], ["O", 0.3935, 0.8589, 0.6802], ["O", 0.4182, 0.2327, 0.7887], ["Sn", 0.128, 0.4899, 0.728], ["O", 0.88, 0.8257, 0.8095], ["Sn", 0.5199, 0.4395, 0.7738], ["O", 0.6466, 0.5253, 0.8078], ["Sn", 0.1441, 0.2778, 0.8656], ["O", 0.8372, 0.6905, 0.9607], ["O", 0.1877, 0.7077, 0.8335], ["O", 0.28, 0.3295, 0.8316], ["O", 0.2993, 0.2584, 0.6876], ["O", 0.5027, 0.1652, 0.6775], ["O", 0.3439, 0.667, 0.9594], ["Si", 0.3389, 0.8454, 0.6469], ["O", 0.0524, 0.6525, 0.6743], ["Si", 0.3109, 0.3167, 0.7211], ["O", 0.5648, 0.8417, 0.908], ["O", 0.2255, 0.1505, 0.872], ["Si", 0.9951, 0.4906, 0.668], ["O", 0.8334, 0.6667, 0.6361], ["O", 0.2165, 0.8595, 0.9618], ["O", 0.6166, 0.7365, 0.689], ["Sn", 0.5852, 0.8681, 0.6671], ["O", 0.46, 0.3544, 0.7346], ["O", 0.465, 0.4988, 0.9089], ["Sn", 0.3662, 0.878, 0.8255], ["O", 0.2665, 0.826, 0.8944], ["O", 0.7566, 0.3578, 0.8133], ["Si", 0.8958, 0.7607, 0.9294], ["Sn", 0.8392, 0.7637, 0.7669], ["O", 0.3406, 0.7059, 0.6357], ["O", 0.2627, 0.897, 0.7874], ["Sn", 0.1324, 0.0731, 0.667], ["Sn", 0.1779, 0.9474, 0.883], ["O", 0.6025, 0.346, 0.9055], ["O", 0.0061, 0.0222, 0.635], ["O", 0.0001, 0.4619, 0.6347], ["O", 0.1947, 0.1753, 0.74], ["O", 0.609, 0.4613, 0.6851], ["Sn", 0.5085, 0.1704, 0.933], ["O", 0.6415, 0.8263, 0.9638], ["O", 0.3041, 0.1784, 0.6357], ["O", 0.6615, 0.8096, 0.635], ["O", 0.4939, 0.8968, 0.7385], ["O", 0.8035, 0.6072, 0.9118], ["Sn", 0.4898, 0.043, 0.7114], ["Sn", 0.692, 0.2076, 0.6586], ["O", 0.5143, 0.4958, 0.6375], ["O", 0.2926, 0.6227, 0.9078], ["O", 0.7704, 0.5385, 0.8537], ["O", 0.4536, 0.8185, 0.792], ["O", 0.9733, 0.1236, 0.8486], ["Sn", 0.3396, 0.1828, 0.8323], ["Sn", 0.3067, 0.782, 0.7608], ["O", 0.3435, 0.1386, 0.9629], ["O", 0.9492, 0.9896, 0.7672], ["O", 0.4356, 0.7825, 0.8567], ["O", 0.1906, 0.5665, 0.7706]]}, "structure_after_r2scan": {"lattice_angstrom": [[9.567, 5.524, 0.0], [-9.567, 5.524, 0.0], [0.0, 0.0, 47.087]], "sites_fractional": [["Ga", 0.9969, 0.4997, 0.5975], ["Ga", 0.1668, 0.836, 0.5965], ["Ga", 0.9973, 0.0011, 0.5974], ["Ga", 0.1633, 0.3329, 0.5898], ["Ga", 0.3313, 0.6718, 0.5973], ["Ga", 0.328, 0.1669, 0.5964], ["Ga", 0.5015, 0.5029, 0.5978], ["Ga", 0.6651, 0.8337, 0.596], ["Ga", 0.5006, 0.0011, 0.5946], ["Ga", 0.6606, 0.334, 0.5943], ["Ga", 0.8303, 0.668, 0.5979], ["Ga", 0.8275, 0.1647, 0.5975], ["N", 0.1627, 0.666, 0.5829], ["N", 0.3337, 0.0044, 0.5823], ["N", 0.1636, 0.1664, 0.5815], ["N", 0.3324, 0.5034, 0.5843], ["N", 0.4987, 0.833, 0.5817], ["N", 0.493, 0.3347, 0.5822], ["N", 0.6644, 0.6666, 0.5825], ["N", 0.8315, 0.001, 0.5828], ["N", 0.6646, 0.1685, 0.5817], ["N", 0.8314, 0.501, 0.5832], ["N", 0.9994, 0.8346, 0.5836], ["N", 0.9954, 0.3316, 0.5826], ["Ga", 0.166, 0.6666, 0.5414], ["Ga", 0.3336, 0.0007, 0.5409], ["Ga", 0.1662, 0.1648, 0.5401], ["Ga", 0.3355, 0.5025, 0.541], ["Ga", 0.5003, 0.8333, 0.5408], ["Ga", 0.4987, 0.3335, 0.5409], ["Ga", 0.6669, 0.6668, 0.5413], ["Ga", 0.8331, 0.0001, 0.5414], ["Ga", 0.6664, 0.1666, 0.5406], ["Ga", 0.8335, 0.5009, 0.5415], ["Ga", 0.9997, 0.8332, 0.5417], ["Ga", 0.9973, 0.3329, 0.5406], ["N", 0.0, 0.5, 0.5271], ["N", 0.1667, 0.8333, 0.5271], ["N", 0.0, 0.0, 0.5271], ["N", 0.1667, 0.3333, 0.5271], ["N", 0.3333, 0.6667, 0.5271], ["N", 0.3333, 0.1667, 0.5271], ["N", 0.5, 0.5, 0.5271], ["N", 0.6667, 0.8333, 0.5271], ["N", 0.5, 0.0, 0.5271], ["N", 0.6667, 0.3333, 0.5271], ["N", 0.8333, 0.6667, 0.5271], ["N", 0.8333, 0.1667, 0.5271], ["Ga", 0.0, 0.5, 0.4856], ["Ga", 0.1667, 0.8333, 0.4856], ["Ga", 0.0, 0.0, 0.4856], ["Ga", 0.1667, 0.3333, 0.4856], ["Ga", 0.3333, 0.6667, 0.4856], ["Ga", 0.3333, 0.1667, 0.4856], ["Ga", 0.5, 0.5, 0.4856], ["Ga", 0.6667, 0.8333, 0.4856], ["Ga", 0.5, 0.0, 0.4856], ["Ga", 0.6667, 0.3333, 0.4856], ["Ga", 0.8333, 0.6667, 0.4856], ["Ga", 0.8333, 0.1667, 0.4856], ["N", 0.1667, 0.6667, 0.472], ["N", 0.3333, 1.0, 0.472], ["N", 0.1667, 0.1667, 0.472], ["N", 0.3333, 0.5, 0.472], ["N", 0.5, 0.8333, 0.472], ["N", 0.5, 0.3333, 0.472], ["N", 0.6667, 0.6667, 0.472], ["N", 0.8333, 1.0, 0.472], ["N", 0.6667, 0.1667, 0.472], ["N", 0.8333, 0.5, 0.472], ["N", 0.0, 0.8333, 0.472], ["N", 1.0, 0.3333, 0.472], ["Ga", 0.1667, 0.6667, 0.4304], ["Ga", 0.3333, 1.0, 0.4304], ["Ga", 0.1667, 0.1667, 0.4304], ["Ga", 0.3333, 0.5, 0.4304], ["Ga", 0.5, 0.8333, 0.4304], ["Ga", 0.5, 0.3333, 0.4304], ["Ga", 0.6667, 0.6667, 0.4304], ["Ga", 0.8333, 1.0, 0.4304], ["Ga", 0.6667, 0.1667, 0.4304], ["Ga", 0.8333, 0.5, 0.4304], ["Ga", 0.0, 0.8333, 0.4304], ["Ga", 1.0, 0.3333, 0.4304], ["N", 0.0, 0.5, 0.4168], ["N", 0.1667, 0.8333, 0.4168], ["N", 0.0, 0.0, 0.4168], ["N", 0.1667, 0.3333, 0.4168], ["N", 0.3333, 0.6667, 0.4168], ["N", 0.3333, 0.1667, 0.4168], ["N", 0.5, 0.5, 0.4168], ["N", 0.6667, 0.8333, 0.4168], ["N", 0.5, 0.0, 0.4168], ["N", 0.6667, 0.3333, 0.4168], ["N", 0.8333, 0.6667, 0.4168], ["N", 0.8333, 0.1667, 0.4168], ["Ga", 0.0, 0.5, 0.3752], ["Ga", 0.1667, 0.8333, 0.3752], ["Ga", 0.0, 0.0, 0.3752], ["Ga", 0.1667, 0.3333, 0.3752], ["Ga", 0.3333, 0.6667, 0.3752], ["Ga", 0.3333, 0.1667, 0.3752], ["Ga", 0.5, 0.5, 0.3752], ["Ga", 0.6667, 0.8333, 0.3752], ["Ga", 0.5, 0.0, 0.3752], ["Ga", 0.6667, 0.3333, 0.3752], ["Ga", 0.8333, 0.6667, 0.3752], ["Ga", 0.8333, 0.1667, 0.3752], ["N", 0.1667, 0.6667, 0.3616], ["N", 0.3333, 1.0, 0.3616], ["N", 0.1667, 0.1667, 0.3616], ["N", 0.3333, 0.5, 0.3616], ["N", 0.5, 0.8333, 0.3616], ["N", 0.5, 0.3333, 0.3616], ["N", 0.6667, 0.6667, 0.3616], ["N", 0.8333, 1.0, 0.3616], ["N", 0.6667, 0.1667, 0.3616], ["N", 0.8333, 0.5, 0.3616], ["N", 0.0, 0.8333, 0.3616], ["N", 1.0, 0.3333, 0.3616], ["H", 0.3333, 1.0, 0.34], ["H", 0.1667, 0.1667, 0.34], ["H", 0.3333, 0.5, 0.34], ["H", 0.5, 0.8333, 0.34], ["H", 0.6667, 0.6667, 0.34], ["H", 0.6667, 0.1667, 0.34], ["H", 0.8333, 0.5, 0.34], ["H", 0.0, 0.8333, 0.34], ["H", 1.0, 0.3333, 0.34], ["Ga", 0.999, 0.4926, 0.9969], ["Ga", 0.1736, 0.8312, 0.0002], ["Ga", 0.0125, 0.0018, 0.9997], ["Ga", 0.1691, 0.3355, 0.9996], ["Ga", 0.3369, 0.6672, 0.9995], ["Ga", 0.3379, 0.1668, 0.0014], ["Ga", 0.5009, 0.4999, 0.0019], ["Ga", 0.668, 0.832, 0.0014], ["Ga", 0.4984, 0.996, 0.9974], ["Ga", 0.6663, 0.3354, 0.9985], ["Ga", 0.838, 0.6709, 0.9996], ["Ga", 0.837, 0.1612, 0.9997], ["N", 0.1658, 0.6608, 0.0123], ["N", 0.3378, 0.9987, 0.0143], ["N", 0.1729, 0.172, 0.0138], ["N", 0.3341, 0.5013, 0.0138], ["N", 0.5, 0.8346, 0.0137], ["N", 0.5024, 0.3335, 0.0144], ["N", 0.6697, 0.6657, 0.0141], ["N", 0.8409, 0.9972, 0.0134], ["N", 0.6678, 0.1653, 0.0108], ["N", 0.8351, 0.5002, 0.0118], ["N", 0.0065, 0.8323, 0.0136], ["N", 0.0001, 0.3293, 0.0134], ["Ga", 0.166, 0.6654, 0.0543], ["Ga", 0.3343, 0.9996, 0.0552], ["Ga", 0.1674, 0.1679, 0.0551], ["Ga", 0.3329, 0.5002, 0.0552], ["Ga", 0.4993, 0.8339, 0.055], ["Ga", 0.5004, 0.3332, 0.0554], ["Ga", 0.6675, 0.6666, 0.0553], ["Ga", 0.835, 0.9999, 0.0549], ["Ga", 0.6661, 0.1661, 0.0539], ["Ga", 0.8339, 0.5, 0.054], ["Ga", 0.0009, 0.8331, 0.055], ["Ga", 0.0002, 0.3332, 0.0547], ["N", 0.0, 0.5, 0.0687], ["N", 0.1667, 0.8333, 0.0687], ["N", 0.0, 0.0, 0.0687], ["N", 0.1667, 0.3333, 0.0687], ["N", 0.3333, 0.6667, 0.0687], ["N", 0.3333, 0.1667, 0.0687], ["N", 0.5, 0.5, 0.0687], ["N", 0.6667, 0.8333, 0.0687], ["N", 0.5, 0.0, 0.0687], ["N", 0.6667, 0.3333, 0.0687], ["N", 0.8333, 0.6667, 0.0687], ["N", 0.8333, 0.1667, 0.0687], ["Ga", 0.0, 0.5, 0.1103], ["Ga", 0.1667, 0.8333, 0.1103], ["Ga", 0.0, 0.0, 0.1103], ["Ga", 0.1667, 0.3333, 0.1103], ["Ga", 0.3333, 0.6667, 0.1103], ["Ga", 0.3333, 0.1667, 0.1103], ["Ga", 0.5, 0.5, 0.1103], ["Ga", 0.6667, 0.8333, 0.1103], ["Ga", 0.5, 0.0, 0.1103], ["Ga", 0.6667, 0.3333, 0.1103], ["Ga", 0.8333, 0.6667, 0.1103], ["Ga", 0.8333, 0.1667, 0.1103], ["N", 0.1667, 0.6667, 0.1239], ["N", 0.3333, 1.0, 0.1239], ["N", 0.1667, 0.1667, 0.1239], ["N", 0.3333, 0.5, 0.1239], ["N", 0.5, 0.8333, 0.1239], ["N", 0.5, 0.3333, 0.1239], ["N", 0.6667, 0.6667, 0.1239], ["N", 0.8333, 1.0, 0.1239], ["N", 0.6667, 0.1667, 0.1239], ["N", 0.8333, 0.5, 0.1239], ["N", 0.0, 0.8333, 0.1239], ["N", 1.0, 0.3333, 0.1239], ["Ga", 0.1667, 0.6667, 0.1655], ["Ga", 0.3333, 1.0, 0.1655], ["Ga", 0.1667, 0.1667, 0.1655], ["Ga", 0.3333, 0.5, 0.1655], ["Ga", 0.5, 0.8333, 0.1655], ["Ga", 0.5, 0.3333, 0.1655], ["Ga", 0.6667, 0.6667, 0.1655], ["Ga", 0.8333, 1.0, 0.1655], ["Ga", 0.6667, 0.1667, 0.1655], ["Ga", 0.8333, 0.5, 0.1655], ["Ga", 0.0, 0.8333, 0.1655], ["Ga", 1.0, 0.3333, 0.1655], ["N", 0.0, 0.5, 0.1791], ["N", 0.1667, 0.8333, 0.1791], ["N", 0.0, 0.0, 0.1791], ["N", 0.1667, 0.3333, 0.1791], ["N", 0.3333, 0.6667, 0.1791], ["N", 0.3333, 0.1667, 0.1791], ["N", 0.5, 0.5, 0.1791], ["N", 0.6667, 0.8333, 0.1791], ["N", 0.5, 0.0, 0.1791], ["N", 0.6667, 0.3333, 0.1791], ["N", 0.8333, 0.6667, 0.1791], ["N", 0.8333, 0.1667, 0.1791], ["Ga", 0.0, 0.5, 0.2206], ["Ga", 0.1667, 0.8333, 0.2206], ["Ga", 0.0, 0.0, 0.2206], ["Ga", 0.1667, 0.3333, 0.2206], ["Ga", 0.3333, 0.6667, 0.2206], ["Ga", 0.3333, 0.1667, 0.2206], ["Ga", 0.5, 0.5, 0.2206], ["Ga", 0.6667, 0.8333, 0.2206], ["Ga", 0.5, 0.0, 0.2206], ["Ga", 0.6667, 0.3333, 0.2206], ["Ga", 0.8333, 0.6667, 0.2206], ["Ga", 0.8333, 0.1667, 0.2206], ["N", 0.1667, 0.6667, 0.2342], ["N", 0.3333, 1.0, 0.2342], ["N", 0.1667, 0.1667, 0.2342], ["N", 0.3333, 0.5, 0.2342], ["N", 0.5, 0.8333, 0.2342], ["N", 0.5, 0.3333, 0.2342], ["N", 0.6667, 0.6667, 0.2342], ["N", 0.8333, 1.0, 0.2342], ["N", 0.6667, 0.1667, 0.2342], ["N", 0.8333, 0.5, 0.2342], ["N", 0.0, 0.8333, 0.2342], ["N", 1.0, 0.3333, 0.2342], ["H", 0.3333, 1.0, 0.2559], ["H", 0.1667, 0.1667, 0.2559], ["H", 0.3333, 0.5, 0.2559], ["H", 0.5, 0.8333, 0.2559], ["H", 0.6667, 0.6667, 0.2559], ["H", 0.6667, 0.1667, 0.2559], ["H", 0.8333, 0.5, 0.2559], ["H", 0.0, 0.8333, 0.2559], ["H", 1.0, 0.3333, 0.2559], ["Sn", 0.6918, 0.6561, 0.6638], ["O", 0.0699, 0.4378, 0.688], ["Sn", 0.7394, 0.954, 0.9342], ["O", 0.707, 0.5543, 0.7534], ["O", 0.6715, 0.1463, 0.7784], ["O", 0.0257, 0.2722, 0.7972], ["O", 0.5272, 0.3149, 0.8453], ["O", 0.9843, 0.8267, 0.8688], ["O", 0.0607, 0.857, 0.923], ["O", 0.5738, 0.0899, 0.9041], ["O", 0.6291, 0.3397, 0.9595], ["O", 0.2133, 0.8646, 0.6343], ["Si", 0.7288, 0.1481, 0.8896], ["O", 0.0099, 0.5556, 0.8872], ["O", 0.7716, 0.061, 0.7381], ["Sn", 0.6095, 0.494, 0.9327], ["Sn", 0.7341, 0.4697, 0.7158], ["Si", 0.5805, 0.8474, 0.8727], ["O", 0.1595, 0.4599, 0.8482], ["Sn", 0.975, 0.3083, 0.9353], ["O", 0.4937, 0.9745, 0.6344], ["O", 0.8268, 0.8533, 0.9187], ["O", 0.5142, 0.0725, 0.8252], ["O", 0.3781, 0.5048, 0.7831], ["O", 0.8394, 0.1072, 0.9061], ["Si", 0.1923, 0.9851, 0.9473], ["O", 0.6171, 0.3076, 0.6326], ["Sn", 0.2069, 0.442, 0.8052], ["O", 0.3212, 0.0199, 0.7334], ["O", 0.4964, 0.9926, 0.9556], ["O", 0.7622, 0.02, 0.8083], ["O", 0.98, 0.0711, 0.6927], ["Sn", 0.3193, 0.4958, 0.9343], ["Sn", 0.4647, 0.3188, 0.6591], ["O", 0.8533, 0.1372, 0.9605], ["O", 0.659, 0.7728, 0.7637], ["Sn", 0.638, 0.9386, 0.7708], ["O", 0.1812, 0.7056, 0.7262], ["O", 0.2959, 0.0523, 0.918], ["O", 0.9961, 0.2946, 0.7411], ["Sn", 0.7996, 0.2579, 0.7479], ["O", 0.6412, 0.2516, 0.7255], ["O", 0.79, 0.1482, 0.6353], ["O", 0.1599, 0.9451, 0.687], ["Sn", 0.9709, 0.0727, 0.8083], ["O", 0.1281, 0.3383, 0.9062], ["O", 0.6737, 0.0135, 0.8653], ["Sn", 0.8139, 0.7466, 0.8481], ["O", 0.8349, 0.6714, 0.6999], ["O", 0.6599, 0.7632, 0.8633], ["O", 0.8984, 0.464, 0.7364], ["Sn", 0.3645, 0.8124, 0.9295], ["O", 0.2728, 0.449, 0.7226], ["Si", 0.6635, 0.4257, 0.8283], ["O", 0.8131, 0.3034, 0.9135], ["O", 0.776, 0.2654, 0.863], ["Sn", 0.2577, 0.0718, 0.7679], ["O", 0.6567, 0.0603, 0.6874], ["Sn", 0.1975, 0.6368, 0.8707], ["Sn", 0.9739, 0.1071, 0.7324], ["Sn", 0.0471, 0.7693, 0.7071], ["O", 0.9809, 0.4598, 0.9589], ["O", 0.8184, 0.3989, 0.6784], ["O", 0.4808, 0.4947, 0.963], ["O", 0.2788, 0.9884, 0.8459], ["Sn", 0.7148, 0.1698, 0.8228], ["O", 0.0099, 0.8148, 0.7468], ["O", 0.1658, 0.3535, 0.9598], ["Sn", 0.8092, 0.4493, 0.8882], ["O", 0.158, 0.0766, 0.8036], ["O", 0.0709, 0.005, 0.9629], ["O", 0.3913, 0.8628, 0.6804], ["O", 0.4161, 0.2405, 0.7887], ["Sn", 0.1195, 0.4942, 0.7284], ["O", 0.8738, 0.8275, 0.8097], ["Sn", 0.5133, 0.4478, 0.774], ["O", 0.6398, 0.5304, 0.808], ["Sn", 0.1377, 0.2751, 0.8661], ["O", 0.8328, 0.6878, 0.9604], ["O", 0.1877, 0.7052, 0.8322], ["O", 0.2723, 0.3289, 0.8318], ["O", 0.2949, 0.2651, 0.6877], ["O", 0.4985, 0.1694, 0.6771], ["O", 0.3421, 0.6672, 0.9597], ["Si", 0.3359, 0.8452, 0.6471], ["O", 0.0498, 0.6562, 0.6749], ["Si", 0.3045, 0.324, 0.7211], ["O", 0.5569, 0.842, 0.9084], ["O", 0.224, 0.1524, 0.8726], ["Si", 0.989, 0.4941, 0.6683], ["O", 0.827, 0.6668, 0.6364], ["O", 0.2156, 0.8568, 0.9609], ["O", 0.6187, 0.7489, 0.6889], ["Sn", 0.5881, 0.8801, 0.6663], ["O", 0.4537, 0.3636, 0.7349], ["O", 0.4633, 0.5024, 0.9091], ["Sn", 0.3632, 0.8805, 0.8257], ["O", 0.2618, 0.8266, 0.8941], ["O", 0.752, 0.364, 0.813], ["Si", 0.8922, 0.762, 0.9293], ["Sn", 0.8327, 0.7682, 0.7671], ["O", 0.3363, 0.7056, 0.6359], ["O", 0.2639, 0.9053, 0.7864], ["Sn", 0.1285, 0.0803, 0.6672], ["Sn", 0.1747, 0.9493, 0.8829], ["O", 0.5979, 0.3474, 0.9056], ["O", 0.0031, 0.028, 0.6351], ["O", 0.9931, 0.464, 0.635], ["O", 0.1887, 0.1845, 0.7404], ["O", 0.6015, 0.4661, 0.6855], ["Sn", 0.5065, 0.171, 0.9331], ["O", 0.6414, 0.8243, 0.9638], ["O", 0.3005, 0.1833, 0.6357], ["O", 0.6599, 0.8134, 0.6349], ["O", 0.4845, 0.9034, 0.7392], ["O", 0.7998, 0.6095, 0.9114], ["Sn", 0.4827, 0.0467, 0.711], ["Sn", 0.6903, 0.2147, 0.6589], ["O", 0.5107, 0.4993, 0.6374], ["O", 0.2842, 0.6211, 0.9082], ["O", 0.7647, 0.5418, 0.8535], ["O", 0.45, 0.82, 0.7924], ["O", 0.9697, 0.1165, 0.8493], ["Sn", 0.3349, 0.1851, 0.8323], ["Sn", 0.301, 0.7806, 0.7617], ["O", 0.3405, 0.1363, 0.9629], ["O", 0.9412, 0.9938, 0.7672], ["O", 0.43, 0.7831, 0.8569], ["O", 0.1821, 0.5679, 0.7711]]}, "definitions": "The barrier for holes is the channel's valence edge less the insulator's, and that for electrons is the insulator's conduction edge less the channel's. By our own rule, the glass's valence edge passes over one filled level for every 20 anions, which in oxides usually puts it 0.2 to 0.7 eV under the highest, and with nitrogen can put it further. Its conduction edge passes over up to as many empty levels that are spread over fewer than ten atoms.", "run_times": ["r²SCAN and HSE06 on the channel's crystal (4 atoms): 11 s on 16 vCPUs (Intel Xeon).", "melt, quench and vibrations of the glass with PET-MAD, 6 runs (105 atoms): 2,353 to 2,868 s each on 4 vCPUs (AMD EPYC).", "r²SCAN relaxation of the glass in the DFT code, 6 runs (105 atoms): 140 to 431 s each on 16 vCPUs (AMD EPYC, Intel Xeon).", "levels of the glass in the DFT code, once with HSE06 and twice with dielectric-dependent PBE0, 6 runs (105 atoms): 284 to 977 s each on 16 vCPUs (AMD EPYC, Intel Xeon).", "melt and quench of the insulator on the channel with PET-MAD, 10 runs (297 atoms): 939 to 1,932 s each on 16 vCPUs (AMD EPYC).", "r²SCAN relaxation of the stack in the DFT code, 10 runs (387 atoms): 397 to 1,516 s each on 16 vCPUs (Intel Xeon)."]}